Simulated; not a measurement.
{"step": "Ru(tmm)(CO)3* → Ru(CO)3* + tmm*", "covered_by": "O*, 8 in the cell, or 5.0 a nm²", "abbreviations": {"tmm": "trimethylenemethane, C4H6"}, "face": "Ru(0001)", "about": "Part of a network of reactions for the thermal atomic layer deposition of Ru on itself. The slab was cut from the crystal at rev-vdW-DF2's lattice (a = 2.711, c = 4.276 Å), and is 6.4 Å thick, with its lowest 50% of atoms held. In rev-vdW-DF2's tests of this slab with Cl, CO and an adatom, a finer k-mesh than the energies' moved an energy of adsorption by up to 0.01 eV (0.5%), a wider cell (where the site was the same) by 0.01 eV (0.6%), and more held layers by 0.07 eV (3.3%), where the percentages are of those energies' mean size.", "method": "Plane-wave PAW DFT in our DFT code. rev-vdW-DF2 made the structures and vibrations, from starts that learned potentials proposed, and r²SCAN+rVV10, optB88-vdW and RPBE are single points on those structures. optB88-vdW is close kin to rev-vdW-DF2, so their agreement shows little. RPBE has no dispersion, so it binds large fragments too weakly, to the slab and to each other. A star marks what is adsorbed. Energies are electronic, with no zero-point energy unless they say so. PET-MAD ran with D3 dispersion. The slab is Ru100, with its lowest 50 atoms held, in a cell of 1.59 nm² by 25 Å, with a dipole correction. Its k-mesh is 2×2 shifted for structures and 3×3 shifted for energies, which are extrapolated from a Gaussian smearing of 0.2 eV. Each energy had a search for lower electronic states. rev-vdW-DF2's also tested for a magnet, and the other methods have spin only where it found one. In a bond or a structure the slab's atoms are marked (s) and the layer's (l), and z is from the slab's highest atom under the layer alone. Atoms count as bonded within 1.22 times the sum of their covalent radii plus 0.1 Å, and hollows of different stacking aren't told apart. Wavenumbers are with the slab held still, so by the reduced mass the stretch of a bond to one of its atoms is too low, by up to about half where that atom is much the lighter. The layer is held still too, so the stretch of a heavy atom's bond to one of its light atoms can be several times too low. The layer's copies are spectators, and whatever the equation names is added to them. Every structure has that same count, which stay whole on the slab but are arranged anew, and its energy is taken against the layer alone, as its own search arranged it, which needn't be the lowest way. What is added can squeeze the spectators into the rest of a small cell, which can cost more than on a wide face at this coverage. Only a metal atom that is added, bare or in a complex, may bond to spectators, and not if one of its ligands is their like. Any other bond to one counts as another species, and so as another step. Whether such a layer would form, or last at a process's temperature, isn't tested here. Each reactant and product is at its lowest found, in a cell of its own with the whole layer. But Ru(tmm)(CO)3* was sought by landing the free molecule, so a lower form may lie behind a barrier. A path may pass through such a form, and the values still count from the given one.", "the_layer_alone_in_rev-vdW-DF2": {"copies_by_their_bonds": {"O to 3 Ru": 8}}, "search": "The learned potential PET-MAD began 32 scans, tried tops in 160 further arrangements of the spectators, and refined the lowest. DFT tried 2 of its lowest paths, and a lower one may exist. Moves between sites, of the spectators too, are taken to be faster than the step.", "known_errors": ["Against 15 barriers of small molecules on Ru, Rh, Ir and NiAl, derived from measurements (three are those of functionals that match molecular beams, one of them RPBE), the mean absolute error was 0.41 eV (46% of the mean size) in rev-vdW-DF2, 0.50 (55%) in r²SCAN+rVV10, 0.35 (39%) in optB88-vdW and 0.16 (18%) in RPBE. On average rev-vdW-DF2 put the 7 from the gas 0.56 eV (77%) too low, the 5 splittings on the surface 0.29 eV (31%) too low and the 3 recombinations 0.28 eV (22%) too high. In rev-vdW-DF2, 29 differences between them of over 0.2 eV (0.87 on average) were 58% off, and 86% had the right sign. So rev-vdW-DF2 missed our pass mark (0.2 eV and 25%, with differences under 50% off and 85% right in sign). RPBE met it. Trends between faces are barely tested. No measured case had a halogen, a precursor or a large ligand, or was on Mo or a silicide.", "In all 26 whole reactions that were checked against tabulated enthalpies (of metal halides, carbonyls and RuO₄), all four methods put the way from the gaseous precursor to the film too far uphill, by a mean 1.6 to 1.9 eV a molecule (47% to 57% of the mean size). Their spread doesn't show this error, and how it's shared among the steps is unknown.", "That check is of clean faces. Among spectators only two values were checked, water's binding among O on Ru and CO's barrier to burning among O on Rh (with 0.44 of a layer, against the measured 0.5), and the mean absolute error was 0.18 eV (20% of the mean size) in rev-vdW-DF2, 0.33 (37%) in r²SCAN+rVV10, 0.18 (21%) in optB88-vdW and 0.27 (30%) in RPBE. These are too few for a pass.", "A lower arrangement may exist. A fragment that is no step's reactant has seldom had such a start.", "Of 161 random states and tops on covered faces, a search twice as long from another seed found one lower by over 0.1 eV for 29 (18%), by 1.12 eV at most, and only a higher one for 25. It found one for 1 of the 2 that had none.", "In 14 random cases with no spin in the narrower cells, VASP's r²SCAN+rVV10 gave the saddles' heights over their two ends within 0.008 eV of this program's on average (1.0% of their mean size), and 0.04 eV at worst."], "outcome": "The top is a saddle that was converged on DFT's forces, with a negative curvature along its mode. DFT relaxations from its two sides gave the structures before and after it. Those could stop at 0.05 eV/Å, so either may be a shelf and no true minimum. It's the highest point of a path of several stages, not all of which DFT followed. The reactants are still whole on both sides of this saddle, so it only changes how they're bound. A further search went on from there towards the products, and its top lies 0.15 eV lower in rev-vdW-DF2, though that is no converged saddle.", "top_above_the_reactants_eV": {"covered": {"r²SCAN+rVV10": 0.57, "optB88-vdW": 0.66, "RPBE": 0.78}, "clean": {"rev-vdW-DF2": 0.41, "r²SCAN+rVV10": 0.39, "optB88-vdW": 0.49, "RPBE": 0.68}}, "top_above_the_free_molecule_eV": {"covered": {"r²SCAN+rVV10": -2.52, "optB88-vdW": -1.72, "RPBE": 0.72, "signs": "differ, but only by RPBE's"}, "clean": {"rev-vdW-DF2": -2.99, "r²SCAN+rVV10": -3.6, "optB88-vdW": -2.72, "RPBE": -0.39}}, "rise_of_the_top_from_the_clean_face_eV": {"r²SCAN+rVV10": 1.09, "RPBE": 1.12, "signs": "agree"}, "entrance": "PET-MAD pressed the molecule through the layer onto the slab and lifted it off in several ways, and DFT relaxed only the highest point of the lowest one or two, with the height of its centre held and springs that keep its bonds from stretching far, which can raise it. A point whose layer then moved by over 0.8 Å is passed over, so the easiest way in may be lower. It lay 3.7 Å from the slab, and at -0.32 eV against the free molecule in rev-vdW-DF2. So no clear barrier over the gas was seen, but the potential may hide one further in.", "rates": {"about": "By transition-state theory, at kT/h over the highest in free energy of the top and the two sides, with no tunnelling, diffusion or count of equivalent paths. Where two fragments meet, a constant is per site, and is to be multiplied by both coverages. The adsorbate's atoms vibrate harmonically on a rigid slab, with imaginary modes and those under 50 cm⁻¹ raised to that, which understates the entropy of what is loosely bound. They leave out the layer's own vibrations and the entropy of its arrangements. The products apart have no energy here, so no rise to them is counted.", "°C": [200, 300, 400], "forward": {"rev-vdW-DF2_zero_point_change_to_the_top_eV": -0.05, "rev-vdW-DF2_prefactor_over_the_top_at_300_°C_per_s": "3.0e+12", "log10_rate_constant_per_s": {"rev-vdW-DF2": [6.7, 7.8, 8.5], "r²SCAN+rVV10": [6.9, 7.9, 8.6], "optB88-vdW": [6.0, 7.2, 8.0], "RPBE": [4.7, 6.1, 7.1], "range": [2.2, 1.8, 1.5], "range_without_RPBE": [0.9, 0.7, 0.6]}}, "from_the_gas": {"about": "Of an ideal gas that is trapped at every collision, and then either leaves or takes this step, on 15 sites a nm². It assumes a free way to where the path begins, which may be a ready hole in the layer, so the real chance may be orders of magnitude lower.", "collisions_per_site_and_s_at_10_Pa": [5200.0, 4700.0, 4400.0], "log10_chance_per_collision_if_the_way_in_is_free": {"rev-vdW-DF2": [0.0, 0.0, 0.0], "r²SCAN+rVV10": [0.0, 0.0, 0.0], "optB88-vdW": [0.0, 0.0, 0.0], "RPBE": [-13.1, -11.9, -11.0], "range": [13.1, 11.9, 11.0], "range_without_RPBE": [0.0, 0.0, 0.0]}}}, "in_rev-vdW-DF2": {"apart": {"Ru(tmm)(CO)3*": "Ru to 3 Ru; C to 3 Ru; C to 1 Ru (×2)"}, "along_the_path": {"before": {"parting_Ru1–C2_Å": 2.24, "bonded": "Ru to 3 Ru; C to 3 Ru; C to 1 Ru (×2)"}, "top": {"eV_against_the_top_on_the_structures_mesh": 0.0, "parting_Ru1–C2_Å": 2.17, "bonded": "Ru to 3 Ru; C to 3 Ru (×2); O to 1 Ru (×2); C to 2 Ru"}, "after": {"eV_against_the_top_on_the_structures_mesh": -0.44, "parting_Ru1–C2_Å": 2.17, "bonded": "Ru to 3 Ru; C to 1 Ru (×2); C to 3 Ru (×2); H to 1 Ru; O to 1 Ru (×2); C to 2 Ru"}}, "at_the_top": {"bonds_to_the_slab_Å": {"Ru1–Ru(s)": [2.68, 2.69, 3.05], "C9–Ru(s)": [2.21, 2.42, 2.49], "C14–Ru(s)": [2.13, 2.2, 2.29], "O15–Ru(s)": [2.2], "C16–Ru(s)": [2.06, 2.45], "O17–Ru(s)": [2.24]}, "own_bonds_Å": {"Ru1–C2": 2.17, "C2–C5": 1.46, "C5–C6": 1.41, "C5–C9": 1.49, "C9–H11": 1.15, "Ru1–C12": 1.9, "C12–O13": 1.15, "Ru1–C14": 2.08, "C14–O15": 1.24, "Ru1–C16": 1.94, "C16–O17": 1.24}, "bader_charge_e": -0.98, "bader_charges_e": {"Ru1": 0.64, "C2": -0.14, "C5": -0.05, "C6": -0.16, "C9": -0.28, "C12": 0.96, "O13": -1.09, "C14": 0.44, "O15": -1.05, "C16": 0.53, "O17": -1.08}, "work_function_eV": {"the_layer_alone": 5.69, "with_it": 5.37}, "wavenumbers_cm-1": "187i 51 62 81 104 117 127 146 157 162 185 278 283 321 340 351 366 381 397 412 445 457 460 468 510 558 579 598 681 743 806 825 938 980 989 1037 1106 1225 1310 1316 1417 1440 1442 1490 2002 2483 2808 2998 3032 3074 3118", "to_the_nearest_spectators_Å": ["H8–O(l) 2.03", "C14–O(l) 2.98", "H4–O(l) 3.14"], "structure_Å": "Ru1 0.00 0.00 2.15; C2 0.62 1.77 3.24; H3 0.40 1.66 4.31; H4 1.66 2.05 3.05; C5 -0.38 2.53 2.50; C6 -1.74 2.16 2.60; H7 -2.04 1.35 3.28; H8 -2.53 2.87 2.36; C9 -0.06 3.75 1.72; H10 0.86 4.27 2.09; H11 -0.92 4.49 1.86; C12 -0.21 -0.85 3.84; O13 -0.27 -1.42 4.84; C14 -1.44 -1.34 1.50; O15 -2.38 -1.96 2.03; C16 1.63 -0.93 1.66; O17 2.46 -1.75 2.07; Ru(s) -1.45 0.07 -0.10; Ru(s) -0.03 -2.22 0.05; Ru(s) 1.44 0.07 -0.12; Ru(s) 0.01 2.39 -0.03; Ru(s) -1.32 4.72 -0.11; Ru(s) 1.32 4.71 -0.12; Ru(s) -2.76 -2.30 -0.11; Ru(s) 2.70 -2.26 -0.10; O(l) -4.10 3.30 1.15; O(l) 0.06 -3.89 1.17; O(l) 3.93 3.15 1.18"}}, "notes": ["On the clean face, the reactants are still whole on both sides of the saddle, so it only changes how they're bound.", "The two faces' tops are bound in unlike ways, so their difference includes a change of path."], "doubts": ["Some of these results are doubtful; see the notes after them."], "notes_on_the_results": {"doubts": ["In rev-vdW-DF2 1 of 5 starts of Ru(tmm)(CO)3* on the clean face didn't stay as they were. The lowest of those became Ru(tmm)(CO)2* + CO*, 0.20 eV below the given state, which may be short-lived."]}, "run_times": ["a search for a fragment's layers with the learned potential PET-MAD (137 atoms): 3,325 s on 16 vCPUs (AMD EPYC).", "anneals by molecular dynamics, and relaxations with a learned potential, and not DFT (108 atoms): 91 s on one shared H100.", "relaxations with a learned potential, and not DFT (108 atoms): 1 s on one shared H100.", "rev-vdW-DF2 relaxation of a slab in our DFT code, 4 runs (108 atoms): 76 to 169 s each on 16 vCPUs (AMD EPYC).", "rev-vdW-DF2 single point on a slab in our DFT code, with a search for lower electronic states, 4 runs (108 to 125 atoms): 48 to 1,219 s each on 16 vCPUs (AMD EPYC).", "a search for a fragment's poses with the learned potential PET-MAD (117 atoms): 906 s on 16 vCPUs (AMD EPYC).", "a search for a step's saddles with the learned potential PET-MAD, 4 runs (117 to 125 atoms): 2,198 to 5,028 s each on 16 vCPUs (AMD EPYC).", "a search for a fragment's poses among spectators with the learned potential PET-MAD (125 atoms): 1,151 s on 16 vCPUs (AMD EPYC).", "rev-vdW-DF2 search for a saddle and its ends in our DFT code, with the learned potential PET-MAD choosing the steps, 2 runs (125 atoms): 3,156 to 6,422 s each on 16 vCPUs (AMD EPYC).", "r²SCAN+rVV10 single point on a slab in our DFT code, with a search for lower electronic states, 2 runs (108 to 125 atoms): 403 to 698 s each on 16 vCPUs (AMD EPYC).", "optB88-vdW single point on a slab in our DFT code, with a search for lower electronic states, 2 runs (108 to 125 atoms): 111 to 221 s each on 16 vCPUs (AMD EPYC).", "RPBE single point on a slab in our DFT code, with a search for lower electronic states, 2 runs (108 to 125 atoms): 74 to 158 s each on 16 vCPUs (AMD EPYC).", "rev-vdW-DF2 force constants of an adsorbate by finite differences in our DFT code, 3 runs (125 atoms): 1,610 to 1,999 s each on 16 vCPUs (AMD EPYC)."]}